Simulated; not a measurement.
{"material": "amorphous Al₅₁Si₄₉ oxynitride with 43% N", "nominal_atomic_percent": {"Al": 20.93, "N": 25.35, "O": 33.6, "Si": 20.11}, "how_its_cells_were_made": "The learned potential PET-MAD-S 1.6 cooled 6 melts of about 100 atoms (starting temperature 3900 to 4300 K) at 86 to 95 K/ps, with its pressure corrected to DFT's, to 45% of their starting temperature, and then to 300 K in a few ps. VASP, in r²SCAN+rVV10 without spin, then relaxed each glass's atoms and volume at 0 K. Springs kept the hot anions from pairing. So fast a quench leaves more disorder than a real glass has, and the composition may really crystallise or unmix.", "cell": "Number 5 of 6. One cell's values scatter about the glass's.", "atoms_in_the_cell": {"Al": 21, "N": 25, "O": 34, "Si": 20}, "structure": {"method": "A learned potential's quench, last relaxed in r²SCAN+rVV10 by our DFT code.", "cubic_cell_side_angstrom": 10.266, "positions_angstrom": {"Al": [[10.26, 7.11, 1.08], [4.06, 8.47, 7.21], [8.01, 2.4, 4.2], [0.04, 2.12, 2.78], [5.78, 4.31, 3.75], [3.92, 6.32, 2.11], [7.55, 5.03, 9.43], [2.59, 3.12, 4.97], [0.39, 4.91, 3.46], [8.74, 1.0, 7.57], [10.2, 3.82, 8.82], [2.45, 3.54, 7.96], [4.53, 8.96, 2.37], [4.4, 6.95, 4.57], [6.9, 6.25, 6.82], [2.41, 6.56, 8.91], [3.13, 9.55, 9.64], [1.56, 6.17, 5.72], [10.15, 8.17, 4.1], [7.55, 10.01, 3.34], [9.92, 6.87, 8.38]], "N": [[7.48, 10.01, 7.12], [2.46, 9.7, 7.68], [4.71, 10.15, 6.66], [6.54, 8.77, 9.62], [7.17, 1.38, 0.43], [3.34, 6.9, 6.12], [0.76, 3.46, 7.26], [4.72, 0.39, 9.94], [9.75, 5.77, 2.04], [3.81, 7.88, 9.08], [5.32, 3.28, 10.0], [3.42, 5.1, 0.86], [3.57, 5.12, 8.47], [10.21, 8.67, 8.02], [8.39, 8.41, 3.61], [8.66, 2.36, 6.14], [9.12, 3.64, 3.34], [1.38, 0.77, 2.6], [6.46, 0.89, 4.58], [3.33, 2.01, 8.36], [6.15, 2.8, 2.63], [3.06, 9.59, 1.32], [7.7, 4.12, 0.78], [3.14, 2.27, 0.92], [5.92, 5.95, 9.63]], "O": [[9.89, 2.03, 1.0], [9.3, 5.33, 9.09], [1.36, 3.69, 2.3], [1.16, 6.3, 7.49], [3.47, 7.71, 3.22], [4.54, 5.5, 3.53], [2.69, 1.56, 5.83], [0.65, 8.3, 2.35], [5.45, 5.48, 6.11], [8.88, 2.58, 8.86], [1.46, 3.84, 9.76], [6.21, 9.74, 1.95], [7.82, 6.44, 5.39], [0.28, 6.53, 4.57], [1.0, 9.74, 0.09], [1.84, 4.77, 4.58], [4.2, 0.63, 3.07], [4.28, 2.95, 4.24], [3.28, 4.03, 6.37], [6.86, 3.68, 5.02], [5.87, 7.81, 4.11], [9.17, 8.14, 0.16], [4.96, 7.53, 1.25], [7.16, 5.64, 3.04], [0.8, 8.97, 5.4], [8.05, 7.2, 7.94], [0.16, 0.79, 6.89], [6.22, 2.11, 7.03], [5.85, 7.77, 7.2], [0.76, 2.44, 4.65], [1.08, 6.88, 9.97], [9.04, 0.31, 9.33], [7.3, 4.55, 7.59], [8.78, 1.02, 3.31]], "Si": [[1.39, 9.61, 1.73], [0.91, 9.52, 6.92], [0.15, 2.38, 6.14], [3.35, 0.84, 7.09], [4.01, 5.4, 6.8], [7.26, 3.28, 6.55], [6.19, 0.58, 6.31], [5.25, 1.75, 3.67], [8.76, 1.69, 10.26], [9.94, 9.23, 9.54], [6.51, 2.92, 0.96], [2.95, 0.98, 1.99], [8.45, 4.76, 2.21], [4.62, 4.85, 9.85], [6.22, 10.21, 0.29], [2.26, 3.76, 0.97], [4.18, 1.97, 9.79], [7.38, 7.11, 4.0], [5.35, 7.52, 9.9], [7.08, 8.6, 7.98]]}}, "density": {"method": "The volume that VASP's r²SCAN+rVV10 gave after the learned potential's quench.", "known_error": "It was 4% from the measured density (root mean square) in 45 oxide glasses and dense films.", "g_per_cm3": 3.1}, "thermal_conductivity": {"method": "Calculated by the harmonic theory of Allen and Feldman, in r²SCAN+rVV10 without spin, by our plane-wave PAW DFT code. That relaxed the cell's atoms again at its volume, to 0.003 eV/Å, and found its force constants by perturbation theory, at 500 eV and Γ. They were interpolated to 4×4×4 wavevectors, with the long-ranged forces of the Born charges. A mode's diffusivity sums its couplings to the others by the heat flux, and we gave that sum's delta function a Gaussian's standard deviation of 1.6 meV, which is four spacings of the lower half of the modes. The modes have Bose–Einstein statistics, and the structure is frozen at every temperature. Anharmonicity, the long free paths of sound waves, any electrons' heat and a film's interfaces are left out.", "known_error": "It usually reads low, and it failed its check on films. For about 55 bulk oxide glasses at room temperature, it gave a median 0.8 of the measured value, and 0.65 to 1.1 for eight in ten. About a quarter of those were measured as diffusivities, which we multiplied by our own heat capacities. For 19 oxide and nitride films the median was 0.8 too, but that range was 0.5 to 1.6, and it predicted the changes between one laboratory's films no better than assuming none. In–Zn and In–Ga–Zn oxides read 0.45 to 0.75, and no oxide of Hf or Zr could be checked. Other temperatures are nearly unchecked, and the cold values can be much lower still, as Si₃N₄'s was at 100 K.", "cautions": ["Some of these results are doubtful; see the notes after them."], "at_300_k_w_per_m_k": 1.42, "along_x_y_and_z_at_300_k_w_per_m_k": [1.38, 1.55, 1.33], "by_temperature_w_per_m_k": {"100 K": 0.525, "150 K": 0.848, "200 K": 1.1, "250 K": 1.28, "300 K": 1.42, "400 K": 1.6, "500 K": 1.7, "600 K": 1.77}, "notes_on_the_results": {"cautions": ["In this cell, halving or doubling the Gaussian changes the value at 100 K by 13%."]}}, "dielectric_response": {"method": "Perturbation theory in r²SCAN+rVV10 by our DFT code, on a shifted 2×2×2 mesh, with the ions' part from the harmonic modes at Γ. One soft mode can dominate that part in a cell.", "known_error": "These weren't themselves checked against measurements. In 356 oxide cells both constants were a median 2% above those of a method in VASP, whose static constant erred by about 25% against measured oxides. That one was 1.6 to 1.8 times too high for five of nine films with much La or Zr, and only 0.4 to 0.6 of the four highest measured constants, those of Nb₂O₅, SrTa₂O₆, LaLuO₃ and a bismuth borate.", "electronic_dielectric_constant": 3.33, "static_dielectric_constant": 9.39, "mean_born_charges_e": {"Al": 2.89, "N": -2.27, "O": -1.96, "Si": 3.13}}, "run_times": ["r²SCAN+rVV10 relaxation, perturbation theory with a field and Allen–Feldman sums in our DFT code (100 atoms): 342 s on 16 vCPUs (AMD EPYC)."]}